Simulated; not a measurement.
{"formula": "Sr2Fe3O3Se2", "space_group": "Pbam", "property": "vacancy", "of": {"defect": "Fe vacancy", "site": ["Fe", "2a", 0, 0, 0], "charge": 0}, "method": {"name": "r²SCAN supercell, relaxed in a fixed cell", "program": "dft", "known_error": "In 25 pure metals the vacancy's energy was 0.3 eV from the measured one on average and up to 1.1 eV off, and five vacancies other than O's in compounds with a gap were 0.2 to 1.1 eV too low; no alloy or metallic compound was checked, and of magnetic compounds only two oxides, whose O vacancies were 0.3 and 0.9 eV too high."}, "notes": ["It is in an antiferromagnetic supercell of 120 atoms that repeats every 12.9 Å.", "Only the neutral defect was calculated, though in a crystal with a gap a charged one may cost less.", "An element's sites are numbered in the order in which the structure lists them.", "The remaining notes are on the crystal's structure and ground state.", "r²SCAN can choose the wrong magnetic order, or give one to a crystal that really has none.", "r²SCAN puts the magnetic metals Cr, Fe and Co too low in energy beside many of their compounds, so this crystal's energy above the hull may be too high."], "caution": "Some of these results are doubtful; see the notes after them.", "structure": {"cell": {"a": 7.81, "b": 10.266, "c": 3.947}, "sites": [["Sr", "4g", 0.0914, 0.3493, 0], ["Fe", "2a", 0, 0, 0], ["Fe", "4h", 0.2435, 0.5868, 0.5], ["O", "2d", 0, 0.5, 0.5], ["O", "4g", 0.2329, 0.0824, 0], ["Se", "4h", 0.0988, 0.8348, 0.5]], "relaxed_in": "r²SCAN", "starting_structure": "a calculated one from the Open Quantum Materials Database"}, "values": {"formation_energy_with_its_atom_put_in_its_element_eV": -0.01, "the_same_with_no_atom_moved_eV": 1.06, "element_as": "ferromagnetic bcc Fe (space group Im-3m)", "change_of_net_moment_muB": 4.0}, "ground_state": {"method": "r²SCAN", "program": "dft", "energy_above_hull_meV_per_atom": 101, "magnetic_order": "antiferromagnetic"}, "notes_on_the_results": {"notes": ["Of the sites that DFT relaxed, the cheapest is Fe1. Since its energy is below zero, the perfect crystal would give up some Fe to the element.", "Relaxing moves the nearest atoms: 2 O by 0.29 Å outwards.", "The crystal's gap in r²SCAN is 0.91 eV, and the vacancy leaves 2.0 holes in the valence band or near it. Electrons or holes crowd the band of so small a cell, and an estimate of that, 0.08 eV, has been taken off the energy.", "Many real oxides, nitrides and halides trap a hole on one or two anions beside a cation's vacancy, and a functional without exact exchange tends to spread it. So such a vacancy's empty levels may lie much deeper in the gap, and nothing here shows that it is a shallow acceptor.", "A learned potential (PET-OMat) gave DFT its first guesses, and found no other low minimum by pushing the atoms around this vacancy. Six further starting structures for DFT, on one of the sites, had a new bond between two of the vacancy's anions, or one anion moved into the empty site. Those gave no clearly lower form. Also relaxed: another Fe1, 0.03 eV higher (its largest move is O's 0.27 Å); Fe2, 0.27 eV higher (its largest move is O's 0.22 Å); another Fe2, 0.28 eV higher (its largest move is O's 0.22 Å).", "The remaining notes are on the crystal's structure and ground state.", "In its magnetic order, a distortion shifts atoms by up to 0.04 Å, which is averaged out in the structure that is given.", "Without a U, the gap in r²SCAN of a compound with moments on an open d shell can be several times too narrow."]}, "run_times": {"this_property": ["The learned potential PET-OMat, relaxations of a supercell with a vacancy (119 atoms, 4 defect positions): 82 s on 16 vCPUs (AMD EPYC).", "r²SCAN relaxation in a fixed cell, 11 runs (6 k-points, spin-polarised): from 5.5 min (120 atoms, 5 steps) to 20 min (119 atoms, 17 steps) on 16 vCPUs (Intel Xeon), summing to 2.4 h.", "r²SCAN single point, 18 runs (spin-polarised): from 27 s (40 atoms, 18 k-points) to 16 min (119 atoms, 3×3×3 k-mesh) on 16 vCPUs (Intel Xeon), summing to 91 min.", "Together these used 64 vCPU-hours.", "Its runs, timed or not, include those on the perfect crystal, but not any shared ones behind its element's energy."]}}